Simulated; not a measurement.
{"formula": "Ba2Mn3Sb2O2", "space_group": "I4/mmm", "property": "vacancy", "of": {"defect": "O vacancy", "charge": 0}, "method": {"name": "r²SCAN supercell, relaxed in a fixed cell", "program": "dft", "known_error": "In 25 pure metals the vacancy's energy was 0.3 eV from the measured one on average and up to 1.1 eV off, and O's in twelve oxides 0.8 eV and up to 1.9; no alloy or metallic compound was checked, and of magnetic compounds only two oxides, whose O vacancies were 0.3 and 0.9 eV too high."}, "notes": ["It is in an antiferromagnetic supercell of 90 atoms that repeats every 9.7 Å.", "In the compound the chemical potential of O is at most its element's, and wherever it is lower, the vacancy costs less by as much.", "The values leave out spin–orbit coupling.", "The remaining notes are on the crystal's structure and ground state.", "r²SCAN can give a metal moments that are too large, or that the real one lacks, and can choose the wrong order.", "r²SCAN's large moments on Mn made several metals' volumes over 5% too large in our tests."], "caution": "The crystal's structure or ground state is in some doubt; see the notes after the results.", "values": {"formation_energy_with_its_atom_put_in_its_element_eV": 4.82, "the_same_with_no_atom_moved_eV": 5.4, "element_as": "O₂ molecules", "change_of_net_moment_muB": 0.8}, "structure": {"cell": {"a": 4.337, "c": 20.983}, "sites": [["Ba", "4e", 0, 0, 0.4176], ["Mn", "2a", 0, 0, 0], ["Mn", "4d", 0, 0.5, 0.25], ["Sb", "4e", 0, 0, 0.1706], ["O", "4c", 0, 0.5, 0]], "relaxed_in": "r²SCAN", "starting_structure": "a calculated one from the Materials Project"}, "ground_state": {"method": "r²SCAN", "program": "dft", "energy_above_hull_meV_per_atom": 9, "magnetic_order": "antiferromagnetic"}, "notes_on_the_results": {"notes": ["A magnetic order or a slight distortion makes its O atoms unlike, and this is the cheapest that was calculated.", "Relaxing moves the nearest atoms: 2 Mn by 0.12 Å outwards.", "A learned potential (PET-OMat) gave DFT its first guesses, and found no other low minimum by pushing the atoms around this vacancy. Also relaxed: another O, 0.01 eV higher (its largest move is O's 0.21 Å).", "The remaining notes are on the crystal's structure and ground state.", "In its magnetic order, a distortion shifts atoms by up to 0.01 Å, which is averaged out in the structure that is given.", "The ground state's bands, in r²SCAN, touch or overlap only slightly, and that functional can close a real gap."]}, "run_times": {"this_property": ["The learned potential PET-OMat, relaxations of a supercell with a vacancy (89 atoms, 2 defect positions): 78 s on 16 vCPUs (AMD EPYC).", "r²SCAN relaxation in a fixed cell, 3 runs (9 k-points, spin-polarised, 5 steps): from 2.3 min (89 atoms) to 2.4 min (90 atoms) on 16 vCPUs (AMD EPYC), summing to 7.0 min.", "r²SCAN single point, 6 runs (spin-polarised): from 21 s (18 atoms, 45 k-points) to 10 min (89 atoms, 90 k-points) on 16 vCPUs (AMD EPYC), summing to 24 min.", "Together these used 8.6 vCPU-hours.", "Its runs, timed or not, include those on the perfect crystal, but not any shared ones behind its element's energy."]}}